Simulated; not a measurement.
{"molecule": "HNO3", "what": "The cross section and rate for the ionisation of nitric acid by electrons, with its polarisability, in the gas", "formula": "HNO3", "smiles": "O[N+]([O-])=O", "about": "Each species is calculated as one molecule in vacuum, in its lowest form found. Molecules are chosen to fill series, and some have never been made.", "series": ["The ions of the nitryl compounds XNO2, in the gas"], "method": {"structure": "The lowest form found of the neutral, a singlet, from starts that the learned potential OrbMol-v2 proposed. It was relaxed in ωB97X-D3(BJ), in PySCF.", "cross_section": "The binary-encounter-Bethe (BEB) model of Kim and Rudd (Phys. Rev. A 50, 3954), a formula with no fitted constant, on the binding and kinetic energies of Hartree–Fock orbitals from PySCF 2.15.1. Those are in def2-TZVP. The level with the largest share (96%) of the orbital that ωB97X-D3(BJ)'s ion lacks is moved to ωB97M-V's vertical ionisation energy, as is any that lies above that, and the others keep Hartree–Fock's energies, which are often too deep. The rates depend strongly on those levels, so they're rougher than the peak. It's the total over all the ions that a collision gives, but leaves out excitation followed by autoionisation. Orbitals of like energies are listed together.", "on_G₀W₀'s_levels": "The same sum, on ωB97X-D3(BJ)'s orbitals in that basis, with their binding energies from PySCF's G₀W₀ (density-fitted, by analytic continuation), and with no level moved. Each estimates a band of the photoelectron spectrum, without spin–orbit coupling, though beyond about 20 eV a real band often breaks up into satellites. Levels that DFT puts deeper than 40 eV only keep DFT's energies, and are marked so. A level's make-up is Löwdin's, in the free atoms' orbitals.", "dipole_and_polarisability": "ωB97M-V without its VV10 term, in PySCF, with all electrons in x2c-TZVPPall and diffuse functions. The polarisability is the electronic part alone, from the dipole in small static fields."}, "checks_against_measurements": ["On 13 measured peak cross sections of main-group molecules (etchants, CO2 and halides of Si, Ga, Ge and Sn), BEB on Hartree–Fock's levels is off by a mean of 1.54 Å² (20.6%), and it misses the limits that were set beforehand (20% in values, 50% in their differences, and 85% of those with the right sign). Its mean signed error is -9.8%, and its largest is 3.71 Å². Its differences between related molecules are 38% off, and 10 of the 11 that are clearly not zero have the right sign. On those 13, BEB on G₀W₀'s levels is off by 22.7%, and misses the limits too. On 7 more (alcohols, oxides of nitrogen and C2H2), which are too few to judge, the two are off by 12.5% and 20.6%, or 16.1% and 19.5% with a rough value for SiMe4.", "The rates, and the cross sections away from the peak, aren't checked.", "On 240 measured photoelectron bands up to 20 eV, of 50 small closed-shell molecules with no metal (matched in order), G₀W₀ is off by a mean of 0.24 eV (1.6%) and at most 1.0 eV, which passes the limit of 3% that was set beforehand. On 58 measured first bands of closed shells, many with heavy atoms, G₀W₀ is off by a mean of 0.15 eV (1.3%) and at most 0.5 eV, which passes the limit of 3% that was set beforehand. Radicals' aren't checked.", "On 16 measured polarisabilities (of hydrides, halides, three metallocenes and OsO4), ωB97M-V is off by a mean of 0.31 Å³ (3.6%), which passes the limit of 6% that was set beforehand, as do its trends. Its mean signed error is -2.2%, and its largest is 0.93 Å³. Its differences between related molecules are 11% off, and 23 of the 23 that are clearly not zero have the right sign."], "vertical_ionisation_energy_eV": {"ωB97M-V": 12.52, "PBE0-D3(BJ)": 12.36, "r²SCAN-D4": 12.09, "B2GP-PLYP-D3(BJ)": 12.71, "CCSD(T)": 12.53}, "Hartree–Fock_orbitals_[binding_eV,kinetic_eV,electrons]": [[13.6, 63.5, 2], [14.4, 71.6, 2, "moved to the ionisation energy"], [15.0, 68.1, 2], [16.0, 65.9, 2], [19.1, 65.2, 2], [21.5, 68.9, 2], [21.8, 49.7, 2], [22.6, 66.9, 2], [26.1, 71.6, 2], [39.7, 76.1, 4], [46.2, 68.6, 2], [433.7, 602.4, 2], [562.1, 794.5, 6]], "BEB_cross_section_Å²": {"15 eV": 0.175, "20 eV": 0.892, "30 eV": 2.49, "50 eV": 4.35, "70 eV": 5.14, "100 eV": 5.47, "200 eV": 4.92, "500 eV": 3.19, "1000 eV": 2.01}, "its_peak": {"eV": 107, "Å²": 5.48}, "BEB_rate_coefficient_for_Maxwellian_electrons_m³_per_s": {"kT = 2 eV": {"value": 2.7e-17, "with_the_methods'_highest_and_lowest_ionisation_energies": [2.5e-17, 3.1e-17]}, "kT = 3 eV": {"value": 3.5e-16, "with_the_methods'_highest_and_lowest_ionisation_energies": [3.4e-16, 3.8e-16]}, "kT = 5 eV": {"value": 3.3e-15, "with_the_methods'_highest_and_lowest_ionisation_energies": [3.3e-15, 3.5e-15]}, "kT = 10 eV": {"value": 2.4e-14, "with_the_methods'_highest_and_lowest_ionisation_energies": [2.4e-14, 2.5e-14]}}, "on_G₀W₀'s_levels": {"G₀W₀_levels_[binding_eV,kinetic_eV,electrons,make-up]": [[12.6, 72.9, 2, "99% O 2p"], [12.9, 66.9, 2, "99% O 2p"], [13.4, 68.7, 2, "98% O 2p"], [14.0, 67.0, 2, "99% O 2p"], [17.2, 66.0, 2, "77% O 2p"], [19.1, 71.4, 2, "59% O 2p, 29% O 2s"], [19.8, 50.7, 2, "54% N 2p, 43% O 2p"], [20.2, 72.8, 2, "52% O 2p, 32% O 2s"], [23.4, 69.0, 2, "43% O 2p, 23% O 2s"], [34.1, 76.9, 4, "58% O 2s, 31% N 2p"], [40.0, 69.4, 2, "41% N 2s, 40% O 2s"], [401.0, 601.6, 2, "100% N 1s", "DFT's"], [525.2, 793.8, 6, "100% O 1s", "DFT's"]], "BEB_cross_section_Å²": {"15 eV": 0.308, "20 eV": 1.22, "30 eV": 3.12, "50 eV": 5.18, "70 eV": 6.0, "100 eV": 6.3, "200 eV": 5.59, "500 eV": 3.58, "1000 eV": 2.25}, "its_peak": {"eV": 102, "Å²": 6.3}, "BEB_rate_coefficient_for_Maxwellian_electrons_m³_per_s": {"kT = 2 eV": 4e-17, "kT = 3 eV": 4.9e-16, "kT = 5 eV": 4.5e-15, "kT = 10 eV": 3e-14}, "agreement": "Its first level, at 12.56 eV, is within 1% of ωB97M-V's vertical ionisation energy. Its peak is 15% above that on Hartree–Fock's levels, and its rate at kT = 3 eV is 42% above theirs."}, "in_ωB97M-V": {"dipole_moment_D": 2.38, "mean_polarisability_Å³": 3.81}, "atoms_in_ωB97X-D3(BJ)_Å": "O 0.000 0.000 0.000; N -1.318 0.295 -0.317; O -1.493 1.327 -0.911; O -2.102 -0.521 0.045; H 0.489 0.757 -0.362", "run_times": ["ωB97X-D3(BJ) relaxations of a neutral species, with its vibrations, and its single points in four functionals and with spin–orbit coupling, and its ions at that structure, its Hartree–Fock orbitals and its dipole in small fields, in PySCF (5 atoms): 122 s on 4 vCPUs (AMD EPYC).", "ωB97X-D3(BJ) single points of a neutral and its cation, with the neutral's Hartree–Fock orbitals and G0W0 levels, in PySCF (5 atoms): 15 s on 4 vCPUs (AMD EPYC)."]}